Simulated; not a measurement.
{"material": "amorphous Ge₃₃Te₃₅Se₃₂", "family": "selector and phase-change alloys", "design": {"base": "Ge", "second": "Te", "second_percent": 35, "third": "Se", "third_percent": 32, "fourth": null, "fourth_percent": 0}, "nominal_atomic_percent": {"Ge": 33.0, "Se": 32.0, "Te": 35.0}, "method": "One cell of this glass, which learned potentials quenched from the melt and DFT then relaxed. One cell's values scatter about the glass's. The melts were cooled under a load, which was chosen to bring six trial glasses near their measured densities. So fast a quench leaves more disorder than a real glass has, and the composition may really crystallise or unmix. VASP then calculated the cells in r²SCAN+rVV10 at one k-point, without spin. A cell counts as relaxed if no force is over 0.15 eV/Å. A learned potential proposes how the ions follow a strain or a field, and directions in which it slides are pinned. That can leave one cell's modulus a fifth too high. The moduli are Voigt's averages, an upper bound. Neighbours are counted within 0.4 Å of the sum of their covalent radii but not across four-membered rings, and their means are over the atoms. The mean bond length averages each kind of bond's median. The formation energy is from the elements' crystals and molecules, whose runs had their own cutoff and k-meshes, with no correction. The electrons' responses are plain r²SCAN's. The spectrum is of independent electrons on a finer mesh, with the empty bands raised by HSE06's shift. Tauc's line is fitted where α is 100,000 to 400,000 per cm. The index is at 1550 nm, from that spectrum alone. The index leaves out the defects' absorption, below the Tauc gap or under 0.25 eV in r²SCAN. A nearly gapless cell's index can be a fifth from the others'.", "check_against_measurements": {"summary": "Against measurements on chalcogenide films and glasses, this method's mean error, and its root-mean-square error in a change, were: density 3% low and 4% (32 cases, and 1 with no value); Young's modulus 14% low and 20% (32 cases); index 7% high and 11% (18 cases); dielectric constant κ 4% high and 24% (8 cases, and 2 with no value); Tauc gap 22% low and 29% (27 cases). Over amorphous materials of all sorts, they were 1% high and 2% for 50 bond lengths, and 1% high and 13% for 53 coordination numbers. Between like materials the Tauc gap did no better than predicting no change. There were too few cases to judge dielectric constant κ. No formation energy or thermal conductivity was compared.", "properties": {"density": {"bar": "met", "least_change_taken_as_resolved": "10%"}, "Young's modulus": {"bar": "missed, with an error in a change of 20%, against a bar of 13% and 44% for predicting no change", "least_change_taken_as_resolved": "22%"}, "refractive index": {"bar": "missed, with an error in a change of 11%, against a bar of 3.5% and 22% for predicting no change", "least_change_taken_as_resolved": "13%"}, "mean bond length": {"bar": "missed, with an error in a change of 2.7% among films, against a bar of 2% and 22% for predicting no change", "least_change_taken_as_resolved": "4%"}, "mean coordination number": {"bar": "missed, with an error in a change of 13% (15% among films), against a bar of 10% and 69% for predicting no change", "least_change_taken_as_resolved": "17%"}}, "failed": {"Tauc gap, between like materials": "an error in a change of 29%, against a bar of 9% and 24% for predicting no change"}}, "atoms_in_the_cell": {"Ge": 33, "Se": 32, "Te": 35}, "density_g_per_cm3": 4.986, "youngs_modulus_gpa": 20.647, "mean_coordination": 2.72, "mean_bond_length_angstrom": 2.545, "formation_energy_ev_per_atom": -0.063, "static_dielectric_constant": 16.693, "refractive_index": 3.554, "tauc_gap_ev": 0.816, "bulk_modulus_gpa": 16.988, "shear_modulus_gpa": 7.957, "electronic_dielectric_constant": 11.361, "hse06_gap_between_levels_at_gamma_ev": 0.707, "failures": [], "structure_from_the_learned_potential": {"cubic_cell_side_angstrom": 14.614, "positions_angstrom": {"Ge": [[6.414, 1.629, 6.865], [11.181, 5.836, 11.262], [12.128, 0.571, 14.608], [2.669, 9.92, 11.026], [2.902, 11.385, 2.138], [3.999, 0.245, 2.887], [0.575, 13.752, 0.942], [3.707, 6.593, 12.203], [0.007, 4.871, 4.789], [5.447, 11.882, 11.53], [10.889, 11.8, 1.224], [9.377, 9.287, 6.442], [3.449, 5.355, 6.144], [1.673, 6.013, 7.914], [5.67, 2.082, 0.649], [5.87, 5.628, 10.303], [4.91, 11.367, 4.974], [3.992, 7.57, 2.525], [4.35, 14.4, 9.413], [1.104, 3.27, 1.724], [13.807, 11.526, 7.08], [9.037, 1.625, 4.814], [10.866, 4.486, 3.602], [10.387, 13.669, 6.884], [6.427, 8.457, 5.795], [12.964, 4.531, 8.395], [13.016, 11.328, 3.839], [14.205, 11.534, 1.594], [6.637, 5.404, 14.03], [14.548, 7.441, 10.656], [9.328, 11.22, 12.313], [0.671, 13.169, 9.779], [13.463, 3.713, 13.329]], "Se": [[11.608, 13.962, 2.012], [14.082, 14.362, 13.533], [7.461, 4.708, 11.851], [6.494, 5.003, 8.184], [13.879, 9.756, 5.438], [10.094, 11.157, 7.738], [7.124, 2.981, 5.067], [12.777, 2.504, 11.403], [6.364, 0.187, 1.816], [4.356, 11.858, 9.422], [12.64, 10.835, 14.573], [5.488, 7.834, 11.199], [10.852, 10.542, 3.239], [7.815, 7.934, 7.66], [12.279, 2.883, 0.626], [11.918, 6.687, 9.197], [7.478, 3.666, 0.779], [12.896, 6.034, 12.96], [10.824, 9.413, 11.926], [3.678, 4.786, 10.644], [1.407, 12.078, 7.748], [4.269, 5.428, 14.211], [1.956, 3.619, 5.199], [7.846, 10.107, 4.787], [7.513, 10.834, 10.832], [9.826, 2.475, 2.77], [1.788, 7.895, 12.568], [14.092, 6.148, 6.742], [4.205, 10.604, 13.021], [4.374, 9.404, 6.433], [1.28, 9.912, 1.212], [5.404, 14.311, 5.977]], "Te": [[2.326, 7.774, 4.687], [8.548, 11.46, 0.181], [2.249, 0.12, 11.076], [7.472, 7.76, 0.193], [5.977, 6.528, 4.076], [8.724, 13.697, 4.751], [9.893, 0.392, 13.268], [11.322, 6.108, 1.684], [11.29, 7.774, 5.564], [12.926, 13.409, 5.468], [6.566, 14.203, 12.103], [3.151, 13.455, 0.472], [0.55, 4.805, 9.993], [0.26, 1.768, 7.57], [9.471, 5.647, 5.515], [1.52, 8.485, 8.608], [2.3, 12.188, 4.498], [8.39, 1.111, 8.516], [13.253, 14.603, 8.924], [12.377, 10.716, 9.179], [12.809, 3.058, 4.564], [0.504, 0.829, 2.818], [3.007, 0.482, 7.033], [5.129, 10.105, 2.404], [0.007, 11.123, 11.265], [1.357, 3.343, 13.658], [0.296, 6.71, 3.002], [4.893, 1.664, 12.775], [10.799, 13.212, 11.442], [3.828, 3.008, 2.275], [8.573, 6.861, 2.53], [9.159, 7.384, 11.695], [10.484, 2.179, 6.969], [4.483, 2.978, 7.95], [10.377, 3.37, 11.371]]}}, "structure_relaxed_by_dft": {"cubic_cell_side_angstrom": 14.624, "positions_angstrom": {"Ge": [[6.444, 1.541, 6.916], [11.194, 5.865, 11.26], [12.074, 0.536, 14.555], [2.474, 9.952, 10.995], [2.952, 11.441, 2.079], [3.877, 0.261, 2.858], [0.509, 13.771, 0.895], [3.706, 6.589, 12.187], [0.168, 5.155, 4.948], [5.38, 11.808, 11.515], [10.885, 11.747, 1.15], [9.404, 9.224, 6.46], [3.552, 5.951, 6.031], [2.095, 5.873, 8.402], [5.67, 1.994, 0.631], [5.868, 5.559, 10.257], [4.98, 11.429, 4.929], [4.113, 7.599, 2.488], [4.253, 14.301, 9.296], [1.051, 3.31, 1.767], [13.813, 11.47, 7.059], [9.117, 1.588, 4.884], [11.042, 4.486, 3.657], [10.44, 13.699, 6.901], [6.426, 8.428, 5.854], [13.072, 4.794, 8.34], [13.025, 11.395, 3.796], [14.211, 11.529, 1.549], [6.566, 5.29, 14.04], [14.374, 7.438, 10.839], [9.292, 11.197, 12.225], [0.667, 13.239, 9.716], [13.398, 3.653, 13.329]], "Se": [[11.591, 13.911, 1.935], [14.038, 14.371, 13.467], [7.436, 4.645, 11.84], [6.468, 4.921, 8.126], [13.867, 9.768, 5.373], [10.085, 11.141, 7.718], [7.142, 2.874, 5.093], [12.773, 2.479, 11.349], [6.296, 0.121, 1.87], [4.106, 11.656, 9.498], [12.649, 10.729, 14.548], [5.468, 7.784, 11.101], [10.856, 10.579, 3.228], [7.821, 7.924, 7.719], [12.121, 2.869, 0.565], [12.015, 6.907, 9.289], [7.478, 3.558, 0.761], [12.883, 6.028, 13.0], [10.801, 9.387, 11.895], [3.625, 4.767, 10.617], [1.41, 11.997, 7.77], [4.181, 5.257, 14.137], [2.24, 4.025, 5.195], [7.892, 9.953, 4.744], [7.434, 10.77, 10.779], [10.03, 2.43, 2.893], [1.791, 7.894, 12.623], [14.45, 6.43, 6.963], [4.012, 10.448, 12.892], [4.404, 9.482, 6.432], [1.345, 9.949, 1.16], [5.51, 14.144, 6.113]], "Te": [[2.317, 8.027, 4.577], [8.542, 11.469, 0.082], [2.229, 0.194, 11.012], [7.217, 7.643, 0.302], [5.906, 6.411, 4.225], [8.818, 13.671, 4.749], [9.862, 0.382, 13.199], [11.327, 6.129, 1.695], [11.345, 7.744, 5.612], [13.025, 13.44, 5.522], [6.471, 14.148, 12.06], [3.115, 13.54, 0.414], [0.417, 4.854, 10.252], [0.429, 1.968, 7.656], [9.516, 5.608, 5.496], [1.587, 8.508, 8.814], [2.363, 12.232, 4.444], [8.408, 1.035, 8.596], [13.318, 0.097, 8.738], [12.339, 10.738, 9.14], [13.022, 3.256, 4.819], [0.356, 0.843, 2.781], [3.044, 0.394, 6.915], [5.218, 10.187, 2.313], [0.049, 11.213, 11.318], [1.289, 3.322, 13.71], [0.174, 6.897, 3.047], [4.823, 1.613, 12.777], [10.726, 13.219, 11.329], [3.806, 3.001, 2.195], [8.58, 6.74, 2.552], [9.145, 7.324, 11.834], [10.48, 2.188, 7.1], [4.465, 2.85, 7.934], [10.4, 3.407, 11.238]]}}, "run_times": ["melt and quench on a learned NEP in LAMMPS, and an anneal on PET-MAD-S 1.6, 6 runs (100 atoms): 703 to 890 s each on 4 vCPUs (AMD EPYC, Intel Xeon).", "r²SCAN+rVV10 relaxation in VASP, 6 runs (100 atoms): 306 to 1,236 s each on 16 vCPUs (AMD EPYC, Intel Xeon).", "r²SCAN response to a field in VASP, 4 runs (100 atoms): 1,524 to 3,375 s each on 16 vCPUs (AMD EPYC, Intel Xeon).", "r²SCAN+rVV10 force constants in VASP, 4 runs (100 atoms): 516 to 772 s each on 16 vCPUs (AMD EPYC, Intel Xeon).", "r²SCAN+rVV10 elastic constants in VASP, 6 runs (100 atoms): 632 to 1,698 s each on 16 vCPUs (AMD EPYC, Intel Xeon).", "HSE06 levels in VASP, 4 runs (100 atoms): 175 to 219 s each on 16 vCPUs (AMD EPYC, Intel Xeon).", "r²SCAN optical spectrum in VASP, 4 runs (100 atoms): 480 to 839 s each on 16 vCPUs (AMD EPYC, Intel Xeon)."]}